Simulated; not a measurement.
{"property": "binding energies and charge levels of a defect pair", "host": "bulk 2H-MoS₂", "formula": "MoS2", "space_group": "P6_3/mmc", "defect": "O on a site of S next to O on a site of S", "symbol": "O_S–O_S", "method": "The defects' values and the gaps are calculated by DFT, and not measured. The main ones are the hybrid HSE06's, with r²SCAN's beside them where those were obtained. The program is the DFT code, a plane-wave PAW code, at 420 eV, with one mean-value k-point in each supercell. In every functional the cell is held at the measured lattice, and the host's sites and the distances between them are r²SCAN's. At each charge r²SCAN relaxed many starts in the small cell (sites, bonds made or broken, spins and random moves), and the best of those in the main cell. HSE06 then relaxed the best few at the charges that might be stable, with further starts where a carrier might settle on one atom. Charged cells have Kumagai and Oba's correction (Phys. Rev. B 89, 195205), by our own code, with the static permittivity. Band edges are the perfect crystal's in the same functional, a hybrid's from a coarse mesh plus r²SCAN's change to a fine one, and they aren't shifted to the measured gap. As a check of the size, r²SCAN's lowest structures were relaxed again in the large cell. There is no spin–orbit coupling, dispersion term or vibrational energy. Each run's spin is collinear and fixed. Open shells with no net spin were tried only on dangling bonds in a covalent crystal, or where some moments had turned over by themselves. Holes on separate anions were mostly tried only with parallel spins, so their net spin is undecided.", "known_error": "Against 60 measured levels of pairs, most of them in Si and none a deep one in an oxide, this method's HSE06 missed by 0.09 eV on average and by at most 0.42, so close levels or spins may be in the wrong order, and 14 of the 60 came out metastable or at or beyond a band's edge. Against 18 measured binding energies HSE06 missed by 0.21 eV on average and by at most 0.74, nearly always binding too strongly. Other functionals' values weren't checked against measurements. Levels in wide-gap oxides and nitrides are probably less sure, since they move with the share of exact exchange. The large cell moved about 95% of r²SCAN's levels and bindings by 0.09 eV or less, though it tends to move a layered host's further. Searching 61 defects again, with three times the random moves, found a lower state in HSE06 for 5 of them, by 0.2 to 0.5 eV, and at 7 of 183 stable charges.", "definitions": "The two parts are nearest neighbours of their kinds of site, and an interstitial lies beside its partner or on an atom beside it. A binding energy is the separate parts' energy less the pair's, so it's positive where they attract. At a fixed charge the parts share it in the cheapest way that their counted states allow, which may leave a hole (h⁺) or an electron (e⁻) to the crystal. At a given Fermi level each has its own stable charge, and electrons come and go at that level. A neutral defect is the lowest of its neutral state and its charged ones with their carriers given to the crystal, at the band's edge or self-trapped. Each charge has the lowest sites, shape and spin that were found for it, so a level may join states on unlike sites. Levels are thermodynamic. Stable charges, structures and unlabelled values are HSE06's. A level at or just beyond an edge is of a localised state, and may lie inside the real gap, above all where HSE06's is too narrow. Another functional's values are for the same charges, from its own valence band, and may lie outside its own gap. They're left out where no such state was obtained in it, or its lowest isn't counted. A state isn't counted if a carrier has over 30% of its weight spread on the far half of the atoms, so shallow, hydrogen-like levels are missing, and such a donor or acceptor shows as charged across the gap. Nor is one in which the host breaks down at an extreme charge, by joining its anions with more holes than the parts bring or by further atoms leaving their sites, though most that have a milder charge's shape do count, as do most pairs with v_O at +2. Such states weren't searched in full. A state's energy is its cell's less the perfect cell's, with its electrons exchanged at the valence band's top and no reservoir for its atoms. Its nearest atoms are in Å from its middle. An atom's moment is the spin in its share of the cell, which can be a neighbour's dangling bond's. A small v is a vacancy.", "notes_with_values_in_HSE06_unless_they_name_another_method": [], "band_gap_eV": {"HSE06": 1.44, "r2SCAN": 1.0}, "binding_energies": {"at_fixed_charge": [{"reaction": "O_S(0) + O_S(0) → O_S–O_S(0)", "binding_eV": {"HSE06": 0.23, "r2SCAN": 0.2, "r2SCAN_in_the_large_cell": 0.21}}], "by_fermi_level_in_HSE06": [{"fermi_level": "the valence band's top", "reaction": "O_S(0) + O_S(0) → O_S–O_S(0)", "binding_eV": {"HSE06": 0.23}}, {"fermi_level": "mid-gap", "reaction": "O_S(0) + O_S(0) → O_S–O_S(0)", "binding_eV": {"HSE06": 0.23}}, {"fermi_level": "the conduction band's bottom", "reaction": "O_S(0) + O_S(0) → O_S–O_S(0)", "binding_eV": {"HSE06": 0.23}}], "between_neutral_defects_in_HSE06": {"binding_eV": {"HSE06": 0.23}, "with_their_carriers_in_the_crystal": []}, "further_apart_in_r2SCAN": {"charge": 0, "about": "Some pairings beyond nearest neighbours, on the nearest pair's kinds of site, each relaxed once at its spin, with no search. A negative energy means that it's bound more strongly.", "pairings": [{"sites_apart_Å": 4.44, "energy_above_the_nearest_pair_eV": {"r2SCAN": 0.23}}, {"sites_apart_Å": 4.44, "energy_above_the_nearest_pair_eV": {"r2SCAN": 0.24}}, {"sites_apart_Å": 4.77, "energy_above_the_nearest_pair_eV": {"r2SCAN": 0.21}}]}}, "stable_charges_in_HSE06": [0], "charge_transition_levels": [], "parts_alone": {"O_S": {"stable_charges_in_HSE06": [0], "charge_transition_levels": []}}, "states": [{"method": "HSE06", "charge": 0, "stable_for_fermi_levels_eV": [0.0, 1.44], "net_spin_μB": 0, "structure": "One O lies 0.39 Å from a 3-fold site of S, with 3 Mo at 2.05 Å and 1 O at 2.32 Å. One O lies 0.39 Å from a 3-fold site of S, with 3 Mo at 2.05 Å and 1 O at 2.32 Å. Those two atoms are 2.32 Å apart.", "energy_eV": {"HSE06": 673.536}, "of_which_Kumagai_Oba_correction_eV": 0, "nearest_atoms": ["O 0.00 0.00 -1.16", "O 0.00 0.00 1.16", "Mo 0.00 -1.69 0.00", "Mo 1.46 0.84 0.00", "Mo -1.46 0.84 0.00", "S 1.56 2.68 1.53", "S 1.56 2.68 -1.53", "S -1.56 2.68 -1.53", "S -1.56 2.68 1.53", "S 1.54 -2.69 1.53", "S -1.54 -2.69 1.53", "S -1.54 -2.69 -1.53", "S 1.54 -2.69 -1.53", "S -3.11 0.02 -1.53", "S 3.11 0.01 1.53", "S 3.11 0.01 -1.53", "S -3.11 0.02 1.53"], "next_state_found": {"method": "HSE06", "higher_by_eV": {"HSE06": 0.23}, "net_spin_μB": 0, "structure": "One O lies 0.52 Å from a 3-fold site of S, with 3 Mo at 2.05 Å. One O lies 0.52 Å from a 3-fold site of S, with 3 Mo at 2.05 Å. Those two atoms are 4.50 Å apart."}}], "search": {"charges_tried": [-2, -1, 0, 1, 2], "r2SCAN_relaxations_in_the_small_cell": 206, "r2SCAN_relaxations_in_the_main_cell": 8, "HSE06_relaxations": 3}, "host_crystal": {"lattice": "measured (Physical Review B 65, 0921051, 2002), with the atoms relaxed in r²SCAN", "primitive_cell_Å": ["3.1690 0.0000 0.0000", "-1.5845 2.7444 0.0000", "0.0000 0.0000 12.3240"], "atoms_Å": ["Mo 0.0000 1.8296 3.0810", "Mo 1.5845 0.9148 9.2430", "S 0.0000 1.8296 7.6898", "S 1.5845 0.9148 4.6342", "S 1.5845 0.9148 1.5278", "S 0.0000 1.8296 10.7962"], "static_permittivity_in_r2SCAN_xx_yy_zz": [14.9, 14.9, 6.0], "supercells": {"small": {"atoms": 72, "nearest_image_Å": 11}, "main": {"atoms": 120, "nearest_image_Å": 12.7, "matrix": [[4, 0, 0], [0, -1, -1], [3, 5, 0]], "k_point": [0.23, 0.27, 0.25]}, "large": {"atoms": 240, "nearest_image_Å": 17.6}}}, "run_times": ["search of many r²SCAN relaxations, four at a time, in the small cell, 6 runs (72 atoms): 566 to 1,278 s each on 16 vCPUs (AMD EPYC).", "r²SCAN relaxation, in the main cell, 15 runs: 56 to 156 s each on 8 vCPUs (AMD EPYC).", "HSE06 band edges, in the primitive cell (6 atoms): 14 s on 32 vCPUs (AMD EPYC).", "r²SCAN band edges, in the primitive cell, 2 runs (6 atoms): 10 s each on 32 vCPUs (AMD EPYC).", "HSE06 relaxation, in the main cell, 4 runs: 6 s each on one H100.", "r²SCAN relaxation, in the large cell: 50 s on 32 vCPUs (AMD EPYC).", "r²SCAN relaxation, in the large cell: 5 s on one H100."]}